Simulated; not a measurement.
{"formula": "EuFe2Cl8", "space_group": "P2/c", "property": "orbital make-up of the electronic states", "method": {"name": "r²SCAN+U+rVV10 (U = 2.5 eV on Fe), with Löwdin's projections of the states", "program": "our DFT code", "known_error": "In our tests on eleven compounds of Cr to Ni, VASP's U, which acts on other orbitals than our DFT code's, gave the d states 1 to 9 points more of the valence edge, in one made the lowest empty state another band's, and moved the d states' centre up by up to 0.4 eV and the anion's p down by up to 0.6 in the five where those were compared, while another choice of orbitals often changes a share by 10 to 60% of itself."}, "notes": ["Our DFT code projects the states on free atoms' orbitals, made orthogonal by Löwdin's method, and our own script averages over energy, so counts and shares are approximate.", "A shell's centre is the mean energy of the middle 80% of its filled states, over all its element's atoms, and its marks are the means around their 10% and 90% points. Its count includes its share of the bonds, so a formally empty shell has one too.", "Energies are from the valence-band top, and states are counted down to −12 eV, or −17 for Eu 5d and Cl 3p. A shell may have gaps between its marks, so its centre is a mean and needn't be a level. Weight in a distant band can pull a mark far out, and the centre too.", "The U lowers the filled states of the shell that it acts on and raises the empty ones, so these figures depend on its size.", "The shares of the highest filled and the lowest empty state are means over any states that are degenerate with them. Those within 0.3 eV can differ, since a flatter band nearby can outweigh that state.", "The rest of the states lies in shells that aren't named, such as most elements' outer s, or in no orbital, as between the atoms. Most metals' empty p shells aren't projected on, so their neighbours' counts and shares take in part of that weight.", "The d shell of Eu is wide enough to take in part of the neighbours' states, so its weight in the filled states can be too high.", "These states are calculated without spin–orbit coupling, which would split Eu 4f.", "The remaining notes are on the crystal's structure and ground state.", "r²SCAN can make the volume of a compound of divalent Eu 5% too small.", "Going by its formulas, the lowest mixture of competing phases holds more trivalent Eu than the crystal does. r²SCAN binds that ion too weakly, and so puts the crystal too low against that mixture, by up to about 30 meV per atom.", "r²SCAN puts europium's filled 4f states too high, so the real gap may be much wider than r²SCAN's.", "r²SCAN+U+rVV10 can choose the wrong magnetic order, or give one to a crystal that really has none."], "caution": "The crystal's structure or ground state is in some doubt; see the notes after the results.", "values": {"filled_shells": {"Eu 5d": {"electrons_per_atom": 1.3, "centre_eV": null, "lower_mark_eV": null, "upper_mark_eV": -3.1}, "Eu 4f": {"electrons_per_atom": 6.8, "centre_eV": -0.14, "lower_mark_eV": -0.3, "upper_mark_eV": 0.0}, "Fe 3d": {"electrons_per_atom": 5.9, "centre_eV": -7.17, "lower_mark_eV": -8.0, "upper_mark_eV": -3.3}, "Cl 3p": {"electrons_per_atom": 5.5, "centre_eV": -3.68, "lower_mark_eV": -5.3, "upper_mark_eV": -2.5}}, "shares_within_0.3_eV_of_the_valence_band_top_percent": {"Eu 4f": 94, "Fe 3d": 4, "Cl 3p": 1}, "shares_within_0.3_eV_of_the_conduction_band_bottom_percent": {"Fe 3d": 72, "Cl 3p": 15, "Eu 4f": 9, "Eu 5d": 1, "the rest": 3}, "shares_of_the_highest_filled_state_percent": {"Eu 4f": 96, "Cl 3p": 2, "Fe 3d": 1, "the rest": 1}, "shares_of_the_lowest_empty_state_percent": {"Fe 3d": 80, "Cl 3p": 12, "Eu 4f": 3, "Eu 5d": 2, "the rest": 3}}, "structure": {"cell": {"a": 6.57, "b": 6.928, "c": 12.932, "beta": 92.63}, "sites": [["Eu", "2e", 0, 0.1702, 0.25], ["Fe", "4g", 0.1722, 0.2522, 0.9113], ["Cl", "4g", 0.1446, 0.1577, 0.6285], ["Cl", "4g", 0.2674, 0.4911, 0.3235], ["Cl", "4g", 0.2134, 0.3328, 0.0775], ["Cl", "4g", 0.3458, -0.0125, 0.871]], "relaxed_in": "r²SCAN+U+rVV10 (U = 2.5 eV on Fe)", "starting_structure": "a guess, made by putting other elements into another crystal's structure, and relaxing or resizing it with learned potentials"}, "ground_state": {"method": "r²SCAN+U+rVV10", "program": "our DFT code", "energy_above_hull_meV_per_atom": 64, "magnetic_order": "antiferromagnetic"}, "notes_on_the_results": {"notes": ["Part of Eu 5d lies far down, among the s bands, which pull its lower mark down to −16.1 eV, and can pull its centre too, which comes out at −7.07 eV, so neither is given as a value.", "The remaining notes are on the crystal's structure and ground state.", "The crystal's relaxation moved far from the starting structure.", "The electrons with a U may settle in several states, and this is the lowest that a search found in this cell."]}, "run_times": {"this_property": ["Our DFT code, r²SCAN+U+rVV10 single point with density of states (44 atoms, 45 k-points, 200-point k-mesh for the density of states, spin-polarised): 11 min on 16 vCPUs (Intel Xeon)."]}}